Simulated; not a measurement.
{"formula": "C13H12Br2N4OZn", "space_group": "P-1", "property": "electric field gradients and quadrupole couplings", "method": {"name": "r²SCAN+rVV10", "program": "dft", "known_error": "In our tests on 74 crystals, 83 quadrupole couplings of various elements lay typically 10% from the measured ones, and within 25% four times in five, though small ones can be far off."}, "notes": ["The gradients are for atoms at rest. Vzz is the tensor's principal value of largest size. A coupling is the size of eQVzz/h, for the isotope's tabulated quadrupole moment Q (Stone, IAEA, INDC(NDS)-0833, 2021). A site's number counts its element's sites in the structure's order.", "Our tests had no ²H, and no ¹⁴N in a molecule. Where water or a CH₃, NH₃ or NH₄ group turns, a measured coupling is an average, and can be far smaller."], "caution": "Some of these results are doubtful; see the notes after them.", "structure": {"cell": {"a": 7.401, "b": 7.628, "c": 14.748, "alpha": 93.75, "beta": 103.06, "gamma": 115.43}, "sites": [["Zn", "2i", 0.2011, 0.2106, 0.2611], ["C", "2i", 0.1516, 0.3541, 0.6258], ["C", "2i", 0.2353, 0.5446, 0.9803], ["C", "2i", 0.2727, 0.6412, 0.9058], ["C", "2i", 0.2995, 0.1175, 0.4696], ["C", "2i", 0.2937, 0.6057, 0.4797], ["C", "2i", 0.3561, 0.4948, 0.1438], ["C", "2i", 0.3651, 0.5149, 0.64], ["C", "2i", 0.3699, 0.7197, 0.4147], ["C", "2i", 0.3927, 0.6063, 0.0653], ["C", "2i", 0.382, 0.1435, 0.0033], ["C", "2i", 0.4231, 0.139, 0.56], ["C", "2i", 0.4133, 0.2338, 0.9267], ["C", "2i", 0.4278, 0.6359, 0.569], ["O", "2i", 0.1785, 0.3539, 0.1361], ["N", "2i", 0.3711, 0.2253, 0.4068], ["N", "2i", 0.461, 0.7931, 0.916], ["N", "2i", 0.4718, 0.4448, 0.784], ["N", "2i", 0.4866, 0.4449, 0.2832], ["H", "2i", 0.0687, 0.4061, 0.6645], ["H", "2i", 0.0865, 0.4179, 0.9714], ["H", "2i", 0.0627, 0.3054, 0.5515], ["H", "2i", 0.1605, 0.2306, 0.6565], ["H", "2i", 0.1583, 0.6038, 0.8381], ["H", "2i", 0.1359, 0.0111, 0.4462], ["H", "2i", 0.1342, 0.491, 0.4597], ["H", "2i", 0.2361, 0.0225, 0.0045], ["H", "2i", 0.2701, 0.6983, 0.3444], ["H", "2i", 0.2881, 0.1838, 0.8618], ["H", "2i", 0.3577, 0.0483, 0.6091], ["H", "2i", 0.4912, 0.8634, 0.8601], ["Br", "2i", 0.1152, 0.8235, 0.7069], ["Br", "2i", 0.1892, 0.9096, 0.1878]], "relaxed_in": "r²SCAN+rVV10", "starting_structure": "a measured one from the Crystallography Open Database"}, "values": {"sites": {"Zn": {"Vzz_1e21_V_per_m2": -4.08, "asymmetry": 0.53, "isotope": "67Zn", "quadrupole_coupling_size_MHz": 12.0, "highest_NQR_line_MHz": 3.44}, "C1": {"Vzz_1e21_V_per_m2": 0.96, "asymmetry": 0.63}, "C2": {"Vzz_1e21_V_per_m2": 3.27, "asymmetry": 0.24}, "C3": {"Vzz_1e21_V_per_m2": -3.78, "asymmetry": 0.74}, "C4": {"Vzz_1e21_V_per_m2": 3.14, "asymmetry": 0.7}, "C5": {"Vzz_1e21_V_per_m2": 3.05, "asymmetry": 0.13}, "C6": {"Vzz_1e21_V_per_m2": 2.85, "asymmetry": 0.48}, "C7": {"Vzz_1e21_V_per_m2": 2.71, "asymmetry": 0.35}, "C8": {"Vzz_1e21_V_per_m2": 3.98, "asymmetry": 0.04}, "C9": {"Vzz_1e21_V_per_m2": 4.03, "asymmetry": 0.14}, "C10": {"Vzz_1e21_V_per_m2": -3.43, "asymmetry": 0.62}, "C11": {"Vzz_1e21_V_per_m2": 3.22, "asymmetry": 0.12}, "C12": {"Vzz_1e21_V_per_m2": 3.47, "asymmetry": 0.33}, "C13": {"Vzz_1e21_V_per_m2": 2.38, "asymmetry": 0.84}, "O": {"Vzz_1e21_V_per_m2": -11.2, "asymmetry": 0.78, "isotope": "17O", "quadrupole_coupling_size_MHz": 6.92, "highest_NQR_line_MHz": 1.9}, "N1": {"Vzz_1e21_V_per_m2": -7.46, "asymmetry": 0.13, "isotope": "14N", "quadrupole_coupling_size_MHz": 3.69, "highest_NQR_line_MHz": 2.88}, "N2": {"Vzz_1e21_V_per_m2": 1.69, "asymmetry": 0.94, "isotope": "14N", "quadrupole_coupling_size_MHz": 0.834, "highest_NQR_line_MHz": 0.822}, "N3": {"Vzz_1e21_V_per_m2": -7.87, "asymmetry": 0.9, "isotope": "14N", "quadrupole_coupling_size_MHz": 3.89, "highest_NQR_line_MHz": 3.79}, "N4": {"Vzz_1e21_V_per_m2": -7.28, "asymmetry": 0.26, "isotope": "14N", "quadrupole_coupling_size_MHz": 3.6, "highest_NQR_line_MHz": 2.94}, "H1": {"Vzz_1e21_V_per_m2": 2.77, "asymmetry": 0.04, "isotope": "2H", "quadrupole_coupling_size_MHz": 0.191, "highest_NQR_line_MHz": 0.145}, "H2": {"Vzz_1e21_V_per_m2": 2.83, "asymmetry": 0.03, "isotope": "2H", "quadrupole_coupling_size_MHz": 0.196, "highest_NQR_line_MHz": 0.148}, "H3": {"Vzz_1e21_V_per_m2": 2.83, "asymmetry": 0.05, "isotope": "2H", "quadrupole_coupling_size_MHz": 0.196, "highest_NQR_line_MHz": 0.149}, "H4": {"Vzz_1e21_V_per_m2": 2.71, "asymmetry": 0.04, "isotope": "2H", "quadrupole_coupling_size_MHz": 0.187, "highest_NQR_line_MHz": 0.142}, "H5": {"Vzz_1e21_V_per_m2": 2.75, "asymmetry": 0.08, "isotope": "2H", "quadrupole_coupling_size_MHz": 0.19, "highest_NQR_line_MHz": 0.146}, "H6": {"Vzz_1e21_V_per_m2": 2.82, "asymmetry": 0.07, "isotope": "2H", "quadrupole_coupling_size_MHz": 0.195, "highest_NQR_line_MHz": 0.15}, "H7": {"Vzz_1e21_V_per_m2": 2.86, "asymmetry": 0.07, "isotope": "2H", "quadrupole_coupling_size_MHz": 0.198, "highest_NQR_line_MHz": 0.152}, "H8": {"Vzz_1e21_V_per_m2": 2.75, "asymmetry": 0.07, "isotope": "2H", "quadrupole_coupling_size_MHz": 0.19, "highest_NQR_line_MHz": 0.146}, "H9": {"Vzz_1e21_V_per_m2": 2.79, "asymmetry": 0.04, "isotope": "2H", "quadrupole_coupling_size_MHz": 0.193, "highest_NQR_line_MHz": 0.146}, "H10": {"Vzz_1e21_V_per_m2": 2.78, "asymmetry": 0.04, "isotope": "2H", "quadrupole_coupling_size_MHz": 0.192, "highest_NQR_line_MHz": 0.146}, "H11": {"Vzz_1e21_V_per_m2": 2.77, "asymmetry": 0.05, "isotope": "2H", "quadrupole_coupling_size_MHz": 0.192, "highest_NQR_line_MHz": 0.146}, "H12": {"Vzz_1e21_V_per_m2": 2.99, "asymmetry": 0.12, "isotope": "2H", "quadrupole_coupling_size_MHz": 0.207, "highest_NQR_line_MHz": 0.161}, "Br1": {"Vzz_1e21_V_per_m2": 21.8, "asymmetry": 0.01, "Vzz_axis": "towards a neighbouring Zn", "isotope": "79Br", "quadrupole_coupling_size_MHz": 163, "highest_NQR_line_MHz": 81.3}, "Br2": {"Vzz_1e21_V_per_m2": 20.3, "asymmetry": 0.29, "Vzz_axis": "towards a neighbouring Zn", "isotope": "79Br", "quadrupole_coupling_size_MHz": 152, "highest_NQR_line_MHz": 77.0}}}, "ground_state": {"method": "r²SCAN+rVV10", "program": "dft", "energy_above_hull_meV_per_atom": 232, "magnetic_order": "none"}, "notes_on_the_results": {"notes": ["By Löwdin's projections, Br1's p orbital along the axis of Vzz holds 1.79 electrons, and the two across it 1.94 each on average; Br2's p orbital along the axis of Vzz holds 1.81 electrons, and the two across it 1.94 each on average. These counts move charge from anions to cations, so they compare only between sites with like neighbours, and to about 0.03 electron. In our tests an imbalance of under 0.2 electron followed the gradient poorly.", "Where the asymmetry is near 1, Vzz's sign and axis say little.", "The remaining notes are on the crystal's structure and ground state.", "In our tests on crystals of molecules, so narrow a gap in r²SCAN+rVV10 was typically 25 to 40% narrower than HSE06's, which may itself be too narrow."]}, "run_times": {"this_property": ["r²SCAN+rVV10 single point with electric field gradients (66 atoms, 60 k-points): 33 s on 16 vCPUs (AMD EPYC).", "r²SCAN+rVV10 single point (66 atoms, 60 k-points): 52 s on 16 vCPUs (AMD EPYC).", "Together these used 23 vCPU-minutes."]}}